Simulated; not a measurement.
{"material": "amorphous Sb₅₆Te₄₄", "family": "selector and phase-change alloys", "design": {"base": "Te", "second": "Sb", "second_percent": 56, "third": null, "third_percent": 0, "fourth": null, "fourth_percent": 0}, "nominal_atomic_percent": {"Sb": 56.0, "Te": 44.0}, "method": "One cell of this glass, which learned potentials quenched from the melt and DFT then relaxed. One cell's values scatter about the glass's. The melts were cooled under a load, which was chosen to bring six trial glasses near their measured densities. So fast a quench leaves more disorder than a real glass has, and the composition may really crystallise or unmix. VASP then calculated the cells in r²SCAN+rVV10 at one k-point, without spin. A learned potential proposes how the ions follow a strain or a field, and directions in which it slides are pinned. That can leave one cell's modulus a fifth too high. The moduli are Voigt's averages, an upper bound. Neighbours are counted within 0.4 Å of the sum of their covalent radii but not across four-membered rings, and their means are over the atoms. The mean bond length averages each kind of bond's median. The formation energy is from the elements' crystals and molecules, with no correction. The electrons' responses are plain r²SCAN's. The spectrum is of independent electrons on a finer mesh, with the empty bands raised by HSE06's shift. Tauc's line is fitted where α is 100,000 to 400,000 per cm. The index is at 1550 nm, from that spectrum alone. The index leaves out the defects' absorption, below the Tauc gap or under 0.25 eV in r²SCAN. A nearly gapless cell's index can be a fifth from the others'.", "check_against_measurements": {"summary": "Against measurements on chalcogenide films and glasses, this method's mean error, and its root-mean-square error in a change, were: density 3% low and 4% (32 cases, and 1 with no value); Young's modulus 14% low and 20% (32 cases); index 7% high and 11% (18 cases); dielectric constant κ 4% high and 24% (8 cases, and 2 with no value); Tauc gap 22% low and 29% (27 cases). Over amorphous materials of all sorts, they were 1% high and 2% for 50 bond lengths, and 1% high and 13% for 53 coordination numbers. Between like materials the Tauc gap did no better than predicting no change. There were too few cases to judge dielectric constant κ. No formation energy or thermal conductivity was compared.", "properties": {"density": {"bar": "met", "least_change_taken_as_resolved": "10%"}, "Young's modulus": {"bar": "missed, with an error in a change of 20%, against a bar of 13% and 44% for predicting no change", "least_change_taken_as_resolved": "22%"}, "refractive index": {"bar": "missed, with an error in a change of 11%, against a bar of 3.5% and 22% for predicting no change", "least_change_taken_as_resolved": "13%"}, "mean bond length": {"bar": "missed, with an error in a change of 2.7% among films, against a bar of 2% and 22% for predicting no change", "least_change_taken_as_resolved": "4%"}, "mean coordination number": {"bar": "missed, with an error in a change of 13% (15% among films), against a bar of 10% and 69% for predicting no change", "least_change_taken_as_resolved": "17%"}}, "failed": {"Tauc gap, between like materials": "an error in a change of 29%, against a bar of 9% and 24% for predicting no change"}}, "atoms_in_the_cell": {"Sb": 56, "Te": 44}, "density_g_per_cm3": 6.071, "youngs_modulus_gpa": 23.901, "mean_coordination": 2.78, "mean_bond_length_angstrom": 2.9, "formation_energy_ev_per_atom": 0.044, "refractive_index": 5.755, "tauc_gap_ev": 0.31, "bulk_modulus_gpa": 20.633, "shear_modulus_gpa": 9.144, "hse06_gap_between_levels_at_gamma_ev": 0.509, "failures": ["It gave no response to a field. Its gap in r²SCAN is under 0.25 eV, which is too narrow for a finite field."], "structure_from_the_learned_potential": {"cubic_cell_side_angstrom": 14.884, "positions_angstrom": {"Sb": [[0.773, 9.942, 14.656], [1.304, 6.123, 4.494], [9.762, 13.603, 14.74], [10.198, 5.758, 6.723], [13.766, 5.129, 8.949], [4.007, 14.718, 3.315], [14.381, 13.636, 3.873], [6.421, 3.03, 5.974], [4.329, 10.945, 1.704], [1.694, 13.914, 6.634], [9.839, 3.736, 8.722], [4.476, 9.896, 8.497], [2.673, 2.639, 0.195], [14.741, 1.244, 8.358], [8.721, 1.172, 11.577], [0.127, 10.019, 4.126], [13.408, 1.263, 12.775], [11.904, 13.186, 7.38], [9.203, 10.839, 6.981], [3.68, 14.005, 8.763], [0.41, 5.658, 11.456], [11.245, 1.824, 2.16], [11.757, 11.426, 12.968], [6.942, 6.787, 13.114], [2.912, 8.943, 12.767], [2.745, 3.938, 10.89], [5.334, 12.332, 7.061], [7.084, 3.732, 1.148], [0.802, 4.807, 1.955], [10.283, 8.044, 10.422], [3.847, 8.955, 5.038], [10.793, 10.8, 3.603], [12.313, 2.551, 9.708], [7.743, 7.276, 4.534], [8.405, 13.246, 12.066], [2.729, 11.553, 10.046], [0.892, 0.542, 2.031], [8.522, 1.529, 7.37], [10.991, 8.964, 14.341], [3.861, 0.497, 13.533], [13.602, 7.489, 4.41], [3.516, 5.245, 7.695], [14.245, 14.207, 14.779], [11.48, 4.636, 12.904], [13.213, 0.439, 5.946], [14.076, 9.376, 9.995], [7.809, 12.763, 8.616], [6.097, 4.07, 10.314], [6.671, 10.644, 10.189], [10.801, 1.763, 5.056], [3.969, 4.726, 13.426], [12.22, 13.876, 1.908], [11.068, 5.032, 2.542], [7.666, 13.088, 3.254], [0.57, 11.267, 8.157], [4.084, 2.374, 7.548]], "Te": [[9.715, 5.641, 0.06], [12.954, 10.697, 1.728], [2.138, 12.285, 0.539], [2.421, 1.567, 5.369], [5.24, 9.638, 14.262], [6.072, 2.23, 13.208], [8.62, 9.126, 12.587], [6.909, 8.108, 1.947], [8.917, 11.161, 1.177], [14.589, 11.313, 12.382], [1.847, 1.328, 11.506], [4.377, 6.0, 5.047], [8.596, 5.093, 11.416], [2.461, 8.381, 2.573], [1.911, 6.634, 14.1], [12.82, 10.743, 6.022], [1.609, 7.766, 9.971], [14.022, 13.562, 9.508], [6.201, 14.866, 5.127], [12.241, 4.304, 5.438], [12.487, 7.483, 8.004], [1.432, 8.769, 6.543], [5.576, 13.512, 1.055], [8.45, 4.39, 3.751], [7.225, 10.378, 4.991], [13.631, 6.808, 1.644], [6.616, 1.269, 9.541], [0.737, 4.394, 6.898], [14.231, 2.665, 3.112], [10.124, 13.544, 4.835], [11.167, 10.791, 10.213], [5.09, 7.175, 11.031], [8.496, 0.623, 1.673], [4.554, 2.698, 2.376], [5.624, 12.846, 11.876], [14.099, 3.732, 13.934], [8.256, 8.503, 8.347], [5.269, 5.924, 1.542], [10.863, 0.02, 10.044], [12.7, 7.428, 12.572], [3.102, 12.116, 4.733], [10.483, 7.796, 3.716], [10.797, 1.728, 13.815], [6.695, 5.289, 7.804]]}}, "structure_relaxed_by_dft": {"cubic_cell_side_angstrom": 15.038, "positions_angstrom": {"Sb": [[0.764, 9.997, 14.762], [1.831, 5.964, 3.898], [9.77, 13.736, 14.861], [10.171, 5.895, 6.826], [13.526, 5.304, 9.407], [4.002, 0.013, 3.479], [14.448, 13.79, 4.04], [6.381, 3.152, 6.107], [4.424, 11.2, 1.626], [1.666, 13.997, 6.748], [9.817, 3.807, 8.744], [4.49, 9.961, 8.547], [2.733, 2.454, 0.174], [14.716, 1.688, 8.236], [8.307, 1.243, 11.821], [0.088, 9.882, 4.171], [13.552, 1.07, 12.91], [12.134, 13.428, 7.726], [9.373, 10.975, 7.14], [3.727, 14.076, 8.842], [0.396, 5.749, 11.646], [11.261, 1.771, 2.291], [12.001, 11.644, 12.964], [7.299, 7.038, 13.336], [2.996, 9.062, 12.909], [2.573, 3.84, 11.048], [5.326, 12.387, 7.104], [7.273, 3.926, 1.164], [0.671, 4.771, 1.541], [10.543, 8.132, 10.483], [3.991, 9.116, 4.974], [11.089, 11.054, 3.497], [12.217, 2.487, 9.755], [8.113, 7.417, 4.512], [8.465, 13.396, 12.098], [2.763, 11.634, 10.13], [0.847, 0.609, 2.24], [8.371, 1.561, 7.558], [11.268, 9.217, 14.458], [3.811, 0.104, 13.705], [14.281, 7.122, 4.394], [3.528, 5.488, 7.462], [14.36, 14.357, 0.108], [11.454, 4.488, 12.999], [13.191, 0.497, 6.021], [14.487, 9.286, 10.122], [7.753, 12.769, 8.766], [6.019, 4.304, 10.745], [6.705, 10.556, 10.301], [10.744, 1.809, 5.178], [3.898, 4.612, 13.538], [12.247, 14.031, 2.06], [11.165, 5.265, 2.551], [7.809, 13.275, 3.415], [0.598, 11.275, 8.258], [3.971, 2.609, 7.6]], "Te": [[9.794, 5.709, 15.007], [13.246, 10.619, 1.628], [2.033, 12.341, 0.666], [2.261, 1.602, 5.568], [5.271, 9.879, 14.312], [6.075, 1.86, 13.541], [8.874, 9.355, 12.624], [7.31, 8.21, 1.838], [8.975, 11.401, 1.25], [14.827, 11.551, 12.622], [1.833, 1.178, 11.676], [5.122, 6.494, 5.187], [8.658, 5.307, 11.372], [2.725, 8.304, 2.512], [2.093, 6.673, 14.338], [12.991, 10.672, 5.93], [1.811, 7.538, 9.954], [14.269, 13.466, 9.631], [6.262, 0.169, 5.207], [12.097, 4.353, 5.418], [12.871, 7.777, 8.176], [1.621, 8.713, 6.492], [5.514, 13.812, 1.15], [8.501, 4.46, 3.712], [7.593, 10.451, 4.98], [13.695, 6.811, 1.577], [6.427, 1.38, 9.663], [0.288, 4.351, 7.443], [14.393, 2.807, 3.202], [10.042, 13.618, 5.165], [11.587, 10.803, 10.273], [5.209, 7.235, 11.392], [8.597, 0.619, 1.699], [4.535, 2.882, 2.314], [5.731, 12.865, 12.062], [14.094, 3.658, 13.898], [8.413, 8.598, 8.502], [5.529, 6.163, 1.377], [10.804, 0.002, 9.733], [12.904, 7.545, 12.776], [2.916, 12.474, 4.705], [10.841, 7.987, 3.605], [10.872, 1.682, 13.802], [6.365, 5.403, 8.157]]}}, "run_times": ["melt and quench on a learned NEP in LAMMPS, and an anneal on PET-MAD-S 1.6, 6 runs (100 atoms): 803 to 1,059 s each on 4 vCPUs (Intel Xeon).", "r²SCAN+rVV10 relaxation in VASP, 6 runs (100 atoms): 669 to 1,993 s each on 16 vCPUs (AMD EPYC).", "r²SCAN response to a field in VASP, with no result, 2 runs: 151 to 11,154 s each on 16 vCPUs (AMD EPYC).", "r²SCAN+rVV10 elastic constants in VASP, 6 runs (100 atoms): 903 to 1,572 s each on 16 vCPUs (AMD EPYC, Intel Xeon).", "HSE06 levels in VASP, 4 runs (100 atoms): 135 to 190 s each on 16 vCPUs (AMD EPYC, Intel Xeon).", "r²SCAN optical spectrum in VASP, 4 runs (100 atoms): 480 to 791 s each on 16 vCPUs (AMD EPYC, Intel Xeon).", "r²SCAN response to a field in VASP, 2 runs (100 atoms): 4,506 to 9,052 s each on 16 vCPUs (AMD EPYC).", "r²SCAN+rVV10 force constants in VASP (100 atoms): 1,044 s on 16 vCPUs (AMD EPYC)."]}